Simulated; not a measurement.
{"formula": "Li2ZrF6", "space_group": "P-31m", "property": "the electronic and static permittivities, Born charges and optical vibrations at Γ", "method": {"name": "the dielectric response, starting from the crystal as relaxed in PBE0", "program": "our DFT code", "run_in": "PBE0", "as_run": ["Our DFT code calculated the response to a field and the vibrations at Γ by perturbation theory in PBE0, for the relaxed crystal."], "by_quantity": ["birefringence: PBE0, of the electrons alone, at long wavelengths; in size", "refractive index: PBE0, of the electrons alone, at long wavelengths"], "in_general": "Perturbation theory gives the electronic permittivity and, except in most magnets, the Born charges. Where it can't take the ground state's functional, another stands in. Harmonic vibrations give the ions' part. Against measurements, r²SCAN's electronic permittivity was typically 5% off (HSE06's 2%), at worst 31% high or 66% low, and the top frequency 3%. Across 120 crystals, r²SCAN's static permittivity was typically 4% off below 20, and 21% above. Our DFT code gives the electrons' response and force constants. A repeat uses VASP. Our own scripts take slopes where runs give only forces or Berry phases, impose symmetry and sum rules, find the modes, and apply Gonze and Lee's formulas."}, "notes": ["Our DFT code calculated the response to a field and the vibrations at Γ by perturbation theory in PBE0, for the relaxed crystal."], "values": {"electronic_permittivity": 2.17, "static_permittivity": 9.9, "refractive_index": 1.474, "birefringence": 0.01, "lowest_optical_vibration_at_Γ_in_cm⁻¹": 167, "highest_vibration_at_Γ_without_the_longitudinal_shift_in_cm⁻¹": 580, "highest_vibration_at_Γ_with_the_longitudinal_shift_in_cm⁻¹": 628}, "structure": {"cell": {"a": 4.989, "c": 4.659}, "sites": [["Li", "2c", "1/3", "2/3", 0], ["Zr", "1b", 0, 0, 0.5], ["F", "6k", 0.3268, 0, 0.2444]], "relaxed_in": "PBE0", "starting_structure": "a measured one from the Crystallography Open Database"}, "notes_on_the_results": {"notes": ["Electronic permittivity ε∞, with the ions held: 2.16 in the plane of a and b and 2.19 along c, with a mean of 2.17. Well below the gap and above the vibrations, the mean gives a refractive index of 1.474, and the birefringence is 0.010, with the higher index for a field along c.", "Born charges in e, as means over directions: Li +1.19, Zr +4.56, F −1.16 (principal values −1.93, −0.79 and −0.75).", "Static permittivity, with the ions free and the cell held: 9.14 in the plane of a and b and 11.3 along c, with a mean of 9.86. Of the 7.69 that the ions add to the mean, 2.00 comes from the vibration at 282 cm⁻¹ (kinetic energy 89% Li), 1.61 from that at 171 cm⁻¹ (68% F and 29% Zr) and 1.47 from that at 179 cm⁻¹ (76% F and 24% Zr). The polar vibrations' mean frequency, weighted by what each adds and taken over inverse squares, is 224 cm⁻¹.", "Optical vibrations at Γ, without the longitudinal shift, in cm⁻¹: 167 (×2), 171*, 179* (×2), 204, 236* (×2), 239, 243 (×2), 263, 282* (×2), 302, 307*, 355 (×2), 444* (×2), 479 (×2), 492*, 580. Those marked * are infrared-active. The lowest one's kinetic energy is 100% F, and the highest one's 100% F. With the field that a long polar wave brings, the highest frequency in any direction is 628 cm⁻¹, and that vibration's kinetic energy is 60% F, 26% Zr and 14% Li."]}, "run_times": {"this_calculation": ["Our DFT code, PBE0 DFPT Γ-point phonons with their ground state (9 atoms, 96 k-points): 2.7 min on 16 vCPUs (AMD EPYC).", "Our DFT code, PBE0 single point (9 atoms, 36 k-points): 5 s on 16 vCPUs (AMD EPYC).", "Our DFT code, PBE0 DFPT permittivity and Born charges with their ground state (9 atoms, 36 k-points): 37 s on 16 vCPUs (Intel Xeon).", "Together these used 55 vCPU-minutes."]}}